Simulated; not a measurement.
{"material": "amorphous Hf₀.₇Ga₀.₃O₁.₈₅ on SiGe₃", "family": "amorphous insulators on silicon, germanium and other cubic channels", "design": {"channel": "SiGe3", "host": "Hf", "guest": "Ga", "share": 0.3, "nitrogen": 0}, "what": "one periodic stack of amorphous Hf₀.₇Ga₀.₃O₁.₈₅ and SiGe₃(001), with two interfaces", "formula": "Ga14Hf32Ge64O101Si24", "method": "A stack is periodic, with two abrupt interfaces on SiGe₃(001), and has no native oxide, interlayer, hydrogen or fixed charge. The insulator has just enough extra anions to take the electrons of the faces' cut bonds. The channel is an unstrained, ordered cell of eight atoms, and not a random alloy. The insulator was melted and quenched between the faces by the learned potential PET-MAD, with every mass set to 25 u, under restraints that keep the channel whole, its back bonds free of anions, the anions apart and the film unpolarised. Then r²SCAN relaxed it for up to about eight steps at one k-point, with the channel's inner planes held, and lined up the two sides by the potentials at their atoms. The insulator's edges are medians over 6 cells of the glass alone, which PET-MAD quenched and r²SCAN relaxed. They are from PBE0 with 1/ε∞ of exact exchange, in one snapshot of PET-MAD's zero-point and 300 K vibrations. The channel's edges are HSE06's at r²SCAN's lattice, with the valence edge raised as spin–orbit coupling raises r²SCAN's. The code is our DFT code, but for the channel's lattice and spin–orbit shift and the glass's ε∞, which are VASP's.", "check_against_measurements": {"summary": "This method failed its check, against internal photoemission from one group on 12 channels and photoemission from seven groups on silicon. Between channels, a change in the insulator's conduction edge over the channel's valence edge was 0.68 eV off (root mean square), where 0.5 was allowed and predicting no change gives 0.70. A change of insulator was 0.69 eV off for electrons, against 0.64, and 0.87 for holes, against 0.92. Without silica, both were about twice as far off as predicting no change. Against internal photoemission, the conduction edges of insulators other than silica lay 0.5 eV too low on silicon, on average, and 0.5 eV too high on germanium. Barriers for holes were 0.7 eV too high on average, and Al₂O₃'s and HfO₂'s on silicon 0.9 to 2.3 eV too high. Nine of the alloy channels weren't compared, SiGe among them. The channel's gap, which the barrier for electrons subtracts, is unchecked, as are the density, the permittivity and the bonds.", "properties": {}}, "caveats": ["The potential feels no long-range field, and it sets where the ions near the interface end up, and so the interface's dipole. Melting eight pairs again in r²SCAN moved their mean barriers by up to 0.7 eV, and the standard errors leave that out.", "A stack has a gap if r²SCAN gives it over 0.3 eV at its one k-point. The others are averaged in, and the mean is unsound if they are the majority.", "By our own rule, a cell is partly crystallised if its cations' strongest Bragg peak is over half a perfect crystal's. Glassy ones have 0.15 to 0.4 of it, and some lie between.", "The hybrid's gaps of these glasses can miss those of real films by about 2 eV either way. Silica's is 9.9 eV against a measured 8.9 (Afanas'ev and Stesmans, 2000)."], "this_stack": {"electron_barrier_ev": 1.881, "hole_barrier_ev": 3.269, "r2scan_gap_at_one_k_point_ev": 1.144}, "mean_of_all_stacks": {"electron_barrier_ev": 1.971, "hole_barrier_ev": 3.18, "percent_with_a_gap": 90.0}, "partly_crystallised": false, "strongest_bragg_peak_of_the_cations": 0.31, "mean_atom_of_the_channel_faces": {"bonds_to_insulator_anions": 2.125, "bonds_to_insulator_cations": 0.0, "bonds_along_the_face": 0.0, "share_with_under_four_bonds": 0.0}, "largest_force_left_ev_angstrom": 0.115, "quench_ps": 13.8, "structure_from_learned_potential": {"lattice_angstrom": [[11.229, 0.0, 0.0], [0.0, 11.229, 0.0], [0.0, 0.0, 31.393]], "sites_fractional": [["Ge", 0.019, 0.0336, 0.4475], ["Ge", 0.2312, 0.2513, 0.446], ["Ge", 0.0158, 0.5072, 0.4366], ["Ge", 0.2212, 0.7195, 0.454], ["Ge", 0.5088, 0.0214, 0.456], ["Ge", 0.7368, 0.2258, 0.4512], ["Ge", 0.5328, 0.5193, 0.4415], ["Ge", 0.7273, 0.7347, 0.4449], ["Ge", 0.3757, 0.1267, 0.4064], ["Ge", 0.3727, 0.6267, 0.4048], ["Ge", 0.8711, 0.1238, 0.401], ["Ge", 0.8677, 0.6252, 0.4001], ["Si", 0.1329, 0.3782, 0.3944], ["Si", 0.1283, 0.8771, 0.4086], ["Si", 0.6413, 0.3743, 0.4021], ["Si", 0.6162, 0.8816, 0.4052], ["Si", 0.2502, 0.9984, 0.3616], ["Si", 0.257, 0.5044, 0.3565], ["Si", 0.7457, 0.9961, 0.3593], ["Si", 0.7524, 0.497, 0.3565], ["Ge", 0.9986, 0.2503, 0.3569], ["Ge", 0.0022, 0.7564, 0.3603], ["Ge", 0.5031, 0.2532, 0.3603], ["Ge", 0.4976, 0.7548, 0.3598], ["Ge", 0.1264, 0.1236, 0.313], ["Ge", 0.3736, 0.3764, 0.313], ["Ge", 0.1264, 0.6236, 0.313], ["Ge", 0.3736, 0.8764, 0.313], ["Ge", 0.6264, 0.1236, 0.313], ["Ge", 0.8736, 0.3764, 0.313], ["Ge", 0.6264, 0.6236, 0.313], ["Ge", 0.8736, 0.8764, 0.313], ["Ge", 0.0014, 0.9986, 0.2673], ["Ge", 0.2486, 0.2514, 0.2673], ["Ge", 0.0014, 0.4986, 0.2673], ["Ge", 0.2486, 0.7514, 0.2673], ["Ge", 0.5014, 0.9986, 0.2673], ["Ge", 0.7486, 0.2514, 0.2673], ["Ge", 0.5014, 0.4986, 0.2673], ["Ge", 0.7486, 0.7514, 0.2673], ["Ge", 0.3736, 0.1236, 0.2226], ["Ge", 0.3736, 0.6236, 0.2226], ["Ge", 0.8736, 0.1236, 0.2226], ["Ge", 0.8736, 0.6236, 0.2226], ["Si", 0.1264, 0.3764, 0.2226], ["Si", 0.1264, 0.8764, 0.2226], ["Si", 0.6264, 0.3764, 0.2226], ["Si", 0.6264, 0.8764, 0.2226], ["Si", 0.2486, 0.9986, 0.1788], ["Si", 0.2486, 0.4986, 0.1788], ["Si", 0.7486, 0.9986, 0.1788], ["Si", 0.7486, 0.4986, 0.1788], ["Ge", 0.0014, 0.2514, 0.1788], ["Ge", 0.0014, 0.7514, 0.1788], ["Ge", 0.5014, 0.2514, 0.1788], ["Ge", 0.5014, 0.7514, 0.1788], ["Ge", 0.1264, 0.1236, 0.1341], ["Ge", 0.3736, 0.3764, 0.1341], ["Ge", 0.1264, 0.6236, 0.1341], ["Ge", 0.3736, 0.8764, 0.1341], ["Ge", 0.6264, 0.1236, 0.1341], ["Ge", 0.8736, 0.3764, 0.1341], ["Ge", 0.6264, 0.6236, 0.1341], ["Ge", 0.8736, 0.8764, 0.1341], ["Ge", 0.0091, 0.9952, 0.0879], ["Ge", 0.2433, 0.2503, 0.0878], ["Ge", 0.0027, 0.4995, 0.0871], ["Ge", 0.2525, 0.7486, 0.0857], ["Ge", 0.5055, 0.9962, 0.0876], ["Ge", 0.7568, 0.246, 0.0873], ["Ge", 0.5046, 0.5006, 0.0881], ["Ge", 0.7521, 0.7486, 0.0881], ["Ge", 0.3676, 0.1158, 0.0457], ["Ge", 0.3767, 0.6167, 0.0399], ["Ge", 0.8824, 0.1143, 0.0424], ["Ge", 0.8652, 0.6119, 0.0431], ["Si", 0.1268, 0.3776, 0.041], ["Si", 0.1326, 0.8765, 0.0405], ["Si", 0.6404, 0.384, 0.0463], ["Si", 0.6368, 0.8774, 0.0423], ["Si", 0.2767, 0.9791, 0.9964], ["Si", 0.2797, 0.4633, 0.9971], ["Si", 0.7916, 0.9624, 0.9992], ["Si", 0.73, 0.5018, 0.9898], ["Ge", 0.0044, 0.243, 0.9949], ["Ge", 0.996, 0.7472, 0.0005], ["Ge", 0.4937, 0.2627, 0.0129], ["Ge", 0.5065, 0.7566, 0.9975], ["O", 0.0905, 0.4666, 0.7276], ["O", 0.6702, 0.4298, 0.9434], ["O", 0.4598, 0.0933, 0.6072], ["O", 0.7288, 0.3564, 0.8022], ["O", 0.1167, 0.1519, 0.464], ["O", 0.067, 0.6989, 0.953], ["O", 0.6138, 0.2708, 0.8772], ["O", 0.0603, 0.7246, 0.8663], ["O", 0.3002, 0.7016, 0.8961], ["O", 0.1046, 0.4787, 0.561], ["O", 0.3662, 0.3471, 0.7874], ["Hf", 0.3694, 0.9713, 0.5642], ["Hf", 0.0738, 0.6152, 0.6852], ["O", 0.4604, 0.6504, 0.6469], ["O", 0.1158, 0.2637, 0.6763], ["Hf", 0.8675, 0.1001, 0.6322], ["O", 0.7578, 0.7552, 0.8937], ["Hf", 0.6983, 0.202, 0.8272], ["O", 0.9653, 0.2575, 0.7631], ["Hf", 0.0975, 0.337, 0.6128], ["O", 0.3701, 0.7758, 0.8109], ["O", 0.728, 0.0384, 0.8678], ["O", 0.348, 0.5304, 0.5549], ["Hf", 0.6163, 0.617, 0.913], ["O", 0.332, 0.1565, 0.7045], ["Hf", 0.2763, 0.7403, 0.7545], ["O", 0.4302, 0.7607, 0.7221], ["Ga", 0.5604, 0.4387, 0.6039], ["Hf", 0.6104, 0.9922, 0.7585], ["O", 0.009, 0.0649, 0.8098], ["O", 0.4862, 0.5059, 0.8956], ["O", 0.0929, 0.7187, 0.74], ["Hf", 0.3568, 0.8616, 0.9147], ["Ga", 0.5736, 0.0348, 0.648], ["O", 0.9841, 0.99, 0.8941], ["O", 0.1998, 0.9566, 0.5526], ["O", 0.1154, 0.6034, 0.4649], ["O", 0.2804, 0.5846, 0.787], ["O", 0.8482, 0.0631, 0.5689], ["O", 0.5302, 0.5304, 0.8012], ["Hf", 0.9679, 0.3443, 0.7015], ["Ga", 0.5027, 0.4609, 0.7465], ["O", 0.3954, 0.3763, 0.9845], ["O", 0.9792, 0.8192, 0.564], ["O", 0.1779, 0.8918, 0.7886], ["O", 0.6797, 0.8459, 0.7264], ["O", 0.5477, 0.3076, 0.7312], ["O", 0.9359, 0.28, 0.632], ["O", 0.2282, 0.9265, 0.8706], ["O", 0.216, 0.7386, 0.6076], ["O", 0.9373, 0.5026, 0.6661], ["Hf", 0.8548, 0.0931, 0.9086], ["O", 0.2469, 0.3335, 0.4977], ["O", 0.8106, 0.8055, 0.4843], ["O", 0.3091, 0.1395, 0.8128], ["Hf", 0.8459, 0.404, 0.9122], ["Hf", 0.6815, 0.2673, 0.6892], ["O", 0.1768, 0.489, 0.641], ["O", 0.2546, 0.6569, 0.6873], ["Hf", 0.5853, 0.73, 0.5954], ["Ga", 0.3341, 0.5145, 0.6632], ["O", 0.8498, 0.1712, 0.6971], ["O", 0.2394, 0.8809, 0.7036], ["Ga", 0.2277, 0.4448, 0.7606], ["O", 0.7456, 0.5266, 0.8737], ["Hf", 0.5801, 0.7218, 0.695], ["Hf", 0.5104, 0.3315, 0.9208], ["O", 0.5486, 0.7073, 0.8618], ["O", 0.674, 0.4102, 0.6466], ["Hf", 0.3939, 0.6119, 0.8417], ["Hf", 0.1966, 0.1008, 0.6701], ["Ga", 0.0877, 0.3727, 0.5165], ["O", 0.7632, 0.0825, 0.7774], ["O", 0.653, 0.6246, 0.9785], ["O", 0.0115, 0.7659, 0.653], ["O", 0.6281, 0.119, 0.4677], ["O", 0.8026, 0.2542, 0.5003], ["Hf", 0.8852, 0.6682, 0.86], ["Hf", 0.2809, 0.3136, 0.8441], ["Hf", 0.2112, 0.6269, 0.5573], ["Hf", 0.8125, 0.7772, 0.7661], ["O", 0.8885, 0.8621, 0.9857], ["O", 0.7134, 0.6903, 0.6462], ["Ga", 0.769, 0.5296, 0.6814], ["O", 0.8126, 0.9411, 0.6522], ["O", 0.4303, 0.3915, 0.6388], ["Hf", 0.0583, 0.9025, 0.8449], ["Ga", 0.3983, 0.2492, 0.6084], ["O", 0.4298, 0.8158, 0.5806], ["Ga", 0.217, 0.1658, 0.9233], ["O", 0.5503, 0.2098, 0.9644], ["O", 0.276, 0.018, 0.9443], ["O", 0.8446, 0.6788, 0.712], ["O", 0.3555, 0.4637, 0.7191], ["Hf", 0.6393, 0.8719, 0.8646], ["O", 0.484, 0.3208, 0.564], ["Hf", 0.3399, 0.8032, 0.6556], ["Hf", 0.0178, 0.236, 0.8246], ["O", 0.0834, 0.0526, 0.7184], ["Hf", 0.1462, 0.6006, 0.9073], ["O", 0.4658, 0.9389, 0.8709], ["O", 0.9762, 0.5137, 0.8885], ["O", 0.5876, 0.0924, 0.7055], ["O", 0.1418, 0.3534, 0.8053], ["Hf", 0.4164, 0.1877, 0.7579], ["O", 0.6182, 0.5617, 0.7186], ["O", 0.7937, 0.3889, 0.7149], ["O", 0.911, 0.2514, 0.9447], ["O", 0.9763, 0.4101, 0.4777], ["O", 0.6244, 0.6293, 0.4672], ["O", 0.3659, 0.8642, 0.984], ["O", 0.2381, 0.2203, 0.6104], ["O", 0.6986, 0.8358, 0.567], ["O", 0.215, 0.4987, 0.9535], ["Hf", 0.9227, 0.0851, 0.748], ["Ga", 0.9124, 0.1663, 0.5285], ["Hf", 0.3365, 0.9596, 0.8182], ["O", 0.6681, 0.8619, 0.8042], ["O", 0.2509, 0.7345, 0.5085], ["O", 0.8699, 0.247, 0.8644], ["O", 0.4765, 0.4122, 0.4762], ["O", 0.1316, 0.1726, 0.9723], ["O", 0.5302, 0.8739, 0.6526], ["O", 0.9053, 0.8192, 0.822], ["O", 0.5182, 0.7692, 0.939], ["O", 0.7562, 0.0286, 0.9553], ["Ga", 0.6895, 0.5057, 0.8149], ["O", 0.5967, 0.5692, 0.5739], ["Ga", 0.0922, 0.8887, 0.7324], ["O", 0.0446, 0.0374, 0.631], ["O", 0.6864, 0.1548, 0.6358], ["Ga", 0.3931, 0.4022, 0.524], ["O", 0.4431, 0.9934, 0.506], ["O", 0.943, 0.0217, 0.4974], ["Hf", 0.1052, 0.8903, 0.6006], ["O", 0.5559, 0.1393, 0.7981], ["O", 0.2637, 0.4881, 0.8642], ["O", 0.1379, 0.2176, 0.8741], ["O", 0.2749, 0.9614, 0.63], ["Ga", 0.8503, 0.7882, 0.6633], ["O", 0.4315, 0.9864, 0.7641], ["O", 0.9248, 0.9002, 0.7416], ["O", 0.35, 0.2549, 0.9028], ["O", 0.0345, 0.2541, 0.552], ["O", 0.8048, 0.622, 0.8027], ["Hf", 0.8426, 0.893, 0.5377], ["O", 0.8647, 0.4834, 0.968]]}, "structure_after_r2scan": {"lattice_angstrom": [[11.229, 0.0, 0.0], [0.0, 11.229, 0.0], [0.0, 0.0, 31.393]], "sites_fractional": [["Ge", 0.0116, 0.0319, 0.4468], ["Ge", 0.2231, 0.2489, 0.4449], ["Ge", 0.0155, 0.5116, 0.4394], ["Ge", 0.2186, 0.7236, 0.453], ["Ge", 0.5039, 0.0205, 0.4554], ["Ge", 0.729, 0.226, 0.4496], ["Ge", 0.5267, 0.5172, 0.4415], ["Ge", 0.7196, 0.7324, 0.4434], ["Ge", 0.3717, 0.1275, 0.4066], ["Ge", 0.3677, 0.6248, 0.4049], ["Ge", 0.8664, 0.1243, 0.4005], ["Ge", 0.8664, 0.625, 0.4013], ["Si", 0.1286, 0.3827, 0.3955], ["Si", 0.1237, 0.8772, 0.4083], ["Si", 0.6361, 0.3754, 0.4019], ["Si", 0.6116, 0.8806, 0.405], ["Si", 0.2485, 0.998, 0.361], ["Si", 0.2548, 0.5028, 0.356], ["Si", 0.7433, 0.9948, 0.3586], ["Si", 0.7522, 0.496, 0.3566], ["Ge", 0.9976, 0.2508, 0.3569], ["Ge", 0.0007, 0.7545, 0.3599], ["Ge", 0.5013, 0.2526, 0.3598], ["Ge", 0.4952, 0.7527, 0.3592], ["Ge", 0.1264, 0.1236, 0.313], ["Ge", 0.3736, 0.3764, 0.313], ["Ge", 0.1264, 0.6236, 0.313], ["Ge", 0.3736, 0.8764, 0.313], ["Ge", 0.6264, 0.1236, 0.313], ["Ge", 0.8736, 0.3764, 0.313], ["Ge", 0.6264, 0.6236, 0.313], ["Ge", 0.8736, 0.8764, 0.313], ["Ge", 0.0014, 0.9986, 0.2673], ["Ge", 0.2486, 0.2514, 0.2673], ["Ge", 0.0014, 0.4986, 0.2673], ["Ge", 0.2486, 0.7514, 0.2673], ["Ge", 0.5014, 0.9986, 0.2673], ["Ge", 0.7486, 0.2514, 0.2673], ["Ge", 0.5014, 0.4986, 0.2673], ["Ge", 0.7486, 0.7514, 0.2673], ["Ge", 0.3736, 0.1236, 0.2226], ["Ge", 0.3736, 0.6236, 0.2226], ["Ge", 0.8736, 0.1236, 0.2226], ["Ge", 0.8736, 0.6236, 0.2226], ["Si", 0.1264, 0.3764, 0.2226], ["Si", 0.1264, 0.8764, 0.2226], ["Si", 0.6264, 0.3764, 0.2226], ["Si", 0.6264, 0.8764, 0.2226], ["Si", 0.2486, 0.9986, 0.1788], ["Si", 0.2486, 0.4986, 0.1788], ["Si", 0.7486, 0.9986, 0.1788], ["Si", 0.7486, 0.4986, 0.1788], ["Ge", 0.0014, 0.2514, 0.1788], ["Ge", 0.0014, 0.7514, 0.1788], ["Ge", 0.5014, 0.2514, 0.1788], ["Ge", 0.5014, 0.7514, 0.1788], ["Ge", 0.1264, 0.1236, 0.1341], ["Ge", 0.3736, 0.3764, 0.1341], ["Ge", 0.1264, 0.6236, 0.1341], ["Ge", 0.3736, 0.8764, 0.1341], ["Ge", 0.6264, 0.1236, 0.1341], ["Ge", 0.8736, 0.3764, 0.1341], ["Ge", 0.6264, 0.6236, 0.1341], ["Ge", 0.8736, 0.8764, 0.1341], ["Ge", 0.0057, 0.9981, 0.0879], ["Ge", 0.2402, 0.2501, 0.0877], ["Ge", 0.0002, 0.5002, 0.0873], ["Ge", 0.2521, 0.7492, 0.0858], ["Ge", 0.5031, 0.9972, 0.0878], ["Ge", 0.754, 0.2483, 0.0874], ["Ge", 0.501, 0.5022, 0.0884], ["Ge", 0.751, 0.7489, 0.0884], ["Ge", 0.3627, 0.1145, 0.0451], ["Ge", 0.3728, 0.616, 0.0385], ["Ge", 0.8763, 0.1154, 0.0416], ["Ge", 0.862, 0.6123, 0.0425], ["Si", 0.1216, 0.3771, 0.0407], ["Si", 0.1275, 0.8759, 0.0413], ["Si", 0.6344, 0.3845, 0.0461], ["Si", 0.6325, 0.8764, 0.0426], ["Si", 0.2707, 0.9755, 0.9971], ["Si", 0.2738, 0.4605, 0.9964], ["Si", 0.786, 0.96, 1.0], ["Si", 0.7227, 0.5064, 0.9917], ["Ge", 0.9962, 0.245, 0.9931], ["Ge", 0.9921, 0.7476, 0.0018], ["Ge", 0.488, 0.2623, 0.0136], ["Ge", 0.5122, 0.7472, 0.9981], ["O", 0.0566, 0.4665, 0.7289], ["O", 0.649, 0.4392, 0.9459], ["O", 0.4378, 0.0926, 0.6077], ["O", 0.694, 0.3534, 0.8022], ["O", 0.1064, 0.1529, 0.4631], ["O", 0.0574, 0.6933, 0.9541], ["O", 0.6529, 0.2757, 0.887], ["O", 0.0436, 0.7196, 0.8678], ["O", 0.2839, 0.6964, 0.8967], ["O", 0.0964, 0.4695, 0.5609], ["O", 0.3884, 0.336, 0.795], ["Hf", 0.3556, 0.9709, 0.5625], ["Hf", 0.0465, 0.6103, 0.6839], ["O", 0.453, 0.6575, 0.645], ["O", 0.0893, 0.2532, 0.676], ["Hf", 0.8478, 0.0934, 0.6312], ["O", 0.7411, 0.7489, 0.8936], ["Hf", 0.6881, 0.1974, 0.8272], ["O", 0.9526, 0.2512, 0.7629], ["Hf", 0.0713, 0.3271, 0.6109], ["O", 0.352, 0.7713, 0.8108], ["O", 0.709, 0.0344, 0.8683], ["O", 0.3293, 0.537, 0.5487], ["Hf", 0.5999, 0.6136, 0.9131], ["O", 0.3104, 0.1481, 0.7056], ["Hf", 0.259, 0.737, 0.7548], ["O", 0.4093, 0.7499, 0.7218], ["Ga", 0.5339, 0.4421, 0.6054], ["Hf", 0.5973, 0.9867, 0.7602], ["O", 0.9981, 0.0546, 0.8082], ["O", 0.4739, 0.4966, 0.8935], ["O", 0.0748, 0.7109, 0.7392], ["Hf", 0.3416, 0.8554, 0.9159], ["Ga", 0.5492, 0.0323, 0.6494], ["O", 0.9659, 0.9869, 0.8929], ["O", 0.1854, 0.9595, 0.5518], ["O", 0.1144, 0.6066, 0.4708], ["O", 0.2603, 0.5795, 0.7869], ["O", 0.8304, 0.0595, 0.5677], ["O", 0.5112, 0.5384, 0.8002], ["Hf", 0.9452, 0.3394, 0.701], ["Ga", 0.4763, 0.4494, 0.7499], ["O", 0.3895, 0.3739, 0.9835], ["O", 0.9686, 0.814, 0.5613], ["O", 0.1618, 0.8851, 0.7884], ["O", 0.6599, 0.84, 0.7279], ["O", 0.5258, 0.3026, 0.7292], ["O", 0.9101, 0.2748, 0.6303], ["O", 0.212, 0.9215, 0.8715], ["O", 0.1972, 0.7301, 0.6031], ["O", 0.9079, 0.4988, 0.666], ["Hf", 0.838, 0.0912, 0.9081], ["O", 0.2399, 0.3267, 0.4974], ["O", 0.7991, 0.8025, 0.4839], ["O", 0.2888, 0.1329, 0.8102], ["Hf", 0.8178, 0.3933, 0.9105], ["Hf", 0.6603, 0.2619, 0.689], ["O", 0.1377, 0.4728, 0.6445], ["O", 0.2358, 0.6395, 0.6844], ["Hf", 0.5693, 0.7278, 0.5948], ["Ga", 0.2907, 0.4868, 0.6677], ["O", 0.8325, 0.1649, 0.6968], ["O", 0.2202, 0.8643, 0.7028], ["Ga", 0.1902, 0.4493, 0.7613], ["O", 0.7259, 0.524, 0.8727], ["Hf", 0.5603, 0.7163, 0.6951], ["Hf", 0.511, 0.3268, 0.9211], ["O", 0.5296, 0.7039, 0.8627], ["O", 0.6469, 0.4052, 0.6471], ["Hf", 0.3761, 0.6095, 0.8422], ["Hf", 0.1777, 0.0955, 0.6692], ["Ga", 0.0803, 0.3635, 0.5162], ["O", 0.75, 0.0806, 0.7782], ["O", 0.644, 0.6314, 0.9797], ["O", 0.9906, 0.7603, 0.6521], ["O", 0.6248, 0.1159, 0.4671], ["O", 0.7954, 0.2553, 0.4987], ["Hf", 0.8689, 0.6602, 0.86], ["Hf", 0.2785, 0.3123, 0.8438], ["Hf", 0.1901, 0.6292, 0.5495], ["Hf", 0.7955, 0.7719, 0.7666], ["O", 0.883, 0.8601, 0.9867], ["O", 0.696, 0.6848, 0.6465], ["Ga", 0.7431, 0.5238, 0.6821], ["O", 0.7954, 0.9361, 0.6526], ["O", 0.3995, 0.3924, 0.6393], ["Hf", 0.0427, 0.8955, 0.8453], ["Ga", 0.3759, 0.2478, 0.608], ["O", 0.4157, 0.8175, 0.5803], ["Ga", 0.2137, 0.1644, 0.9223], ["O", 0.5459, 0.2084, 0.9652], ["O", 0.2665, 0.0173, 0.9452], ["O", 0.8257, 0.674, 0.7127], ["O", 0.3215, 0.4374, 0.7234], ["Hf", 0.6232, 0.8682, 0.8662], ["O", 0.4624, 0.3243, 0.5657], ["Hf", 0.3207, 0.7908, 0.6533], ["Hf", 0.0156, 0.2232, 0.8235], ["O", 0.0661, 0.0418, 0.7169], ["Hf", 0.1283, 0.5931, 0.9077], ["O", 0.449, 0.9333, 0.8715], ["O", 0.9558, 0.5073, 0.888], ["O", 0.5664, 0.0893, 0.7078], ["O", 0.1397, 0.3434, 0.8027], ["Hf", 0.4035, 0.178, 0.758], ["O", 0.5924, 0.5538, 0.7185], ["O", 0.7712, 0.3811, 0.7152], ["O", 0.8962, 0.2473, 0.9433], ["O", 0.9713, 0.4099, 0.4781], ["O", 0.6161, 0.6296, 0.4667], ["O", 0.3522, 0.8582, 0.9841], ["O", 0.2174, 0.2154, 0.6111], ["O", 0.6902, 0.8302, 0.5679], ["O", 0.2068, 0.4941, 0.9531], ["Hf", 0.9085, 0.0804, 0.7472], ["Ga", 0.8976, 0.1603, 0.5269], ["Hf", 0.32, 0.9551, 0.8193], ["O", 0.655, 0.8586, 0.8061], ["O", 0.2515, 0.7499, 0.5066], ["O", 0.867, 0.2372, 0.8598], ["O", 0.4757, 0.4092, 0.4773], ["O", 0.1267, 0.1854, 0.9699], ["O", 0.5115, 0.8738, 0.654], ["O", 0.8922, 0.8105, 0.8217], ["O", 0.5066, 0.7665, 0.9395], ["O", 0.7472, 0.0219, 0.9556], ["Ga", 0.6683, 0.5061, 0.8143], ["O", 0.5763, 0.5666, 0.5737], ["Ga", 0.073, 0.8795, 0.7315], ["O", 0.025, 0.0326, 0.6295], ["O", 0.665, 0.1468, 0.6367], ["Ga", 0.3812, 0.4039, 0.5224], ["O", 0.4355, 0.9953, 0.5057], ["O", 0.9331, 0.0176, 0.4965], ["Hf", 0.0915, 0.888, 0.5982], ["O", 0.5421, 0.1312, 0.8018], ["O", 0.2467, 0.4834, 0.8637], ["O", 0.1344, 0.2136, 0.8733], ["O", 0.2551, 0.9527, 0.63], ["Ga", 0.8297, 0.7826, 0.6632], ["O", 0.4193, 0.9798, 0.7656], ["O", 0.9062, 0.895, 0.7418], ["O", 0.3527, 0.2473, 0.9005], ["O", 0.0203, 0.246, 0.5512], ["O", 0.788, 0.6161, 0.8022], ["Hf", 0.8297, 0.8887, 0.5367], ["O", 0.848, 0.4771, 0.9655]]}, "definitions": "The barrier for holes is the channel's valence edge less the insulator's, and that for electrons is the insulator's conduction edge less the channel's. By our own rule, the glass's valence edge passes over one filled level for every 20 anions, which in oxides usually puts it 0.2 to 0.7 eV under the highest, and with nitrogen can put it further. Its conduction edge passes over up to as many empty levels that are spread over fewer than ten atoms.", "run_times": ["r²SCAN and HSE06 on the channel's crystal in our DFT code (8 atoms): 227 s on 16 vCPUs (AMD EPYC).", "melt, quench and vibrations of the glass with PET-MAD, 6 runs (114 atoms): 1,248 to 3,515 s each on 4 vCPUs (AMD EPYC, Intel Xeon).", "r²SCAN relaxation of the glass in our DFT code, 6 runs (114 atoms): 141 to 385 s each on 16 vCPUs (AMD EPYC).", "levels of the glass in our DFT code, once with HSE06 and twice with dielectric-dependent PBE0, 6 runs (114 atoms): 635 to 1,113 s each on 16 vCPUs (AMD EPYC, Intel Xeon).", "melt and quench of the insulator on the channel with PET-MAD, 10 runs (235 atoms): 595 to 1,484 s each on 16 vCPUs (AMD EPYC, Intel Xeon).", "r²SCAN relaxation of the stack in our DFT code, 10 runs (235 atoms): 213 to 1,477 s each on 16 vCPUs (AMD EPYC, Intel Xeon)."]}